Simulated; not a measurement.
{"material": "RhO₂ on BAs(001)", "family": "metallic compounds on III–V and II–VI semiconductors", "design": {"semiconductor": "BAs", "face": "(001)", "contact": "RhO2"}, "name": "RhO₂ on BAs(001)", "semiconductor": "BAs", "semiconductor_face": "(001)", "contact": "RhO2", "contact_structure": "relaxed from COD 1538934", "contact_space_group": "P4_2/mnm", "spin": "none, so any magnetic order is left out", "terminating_element": null, "segregated_element": null, "method": "Periodic cells of alternating semiconductor and contact, each with two interfaces and its own orientation of the contact, which takes the strain. The learned potential PET-MAD chose each cell's endings and arrangement. Our DFT code then relaxed all but the semiconductor's middle in r²SCAN (PAW, 480 eV). A barrier joins r²SCAN's Fermi level to the bulk's HSE06 band edges through the electrostatic potential in that middle, with spin–orbit coupling in the valence edge. It and the interface energy are means of the cell's two interfaces. The interface energy is against the bulk semiconductor and the strained contact, whose strain energy is the learned potential's, at the chemical potentials given, which are in the middle of any range that is left free, and against the pure element for any added atoms. That with no reservoir has each cell at the potentials that favour it least, of those that the two crystals allow. A relaxation has settled once its forces are under 0.12 eV/Å and the next step promises under 0.03 eV, or once they are under 0.35 eV/Å and two steps have gained under 0.03 eV.", "check_against_measurements": {"summary": "This method failed its comparison with measurements on such contacts. Against 47 published barriers of cleanly laid contacts on III–V crystals, nearly all pure metals and two on an antimony-covered face, it was 0.30 eV off (root mean square), and 0.19 eV too low on average. The difference between two contacts on one crystal was 0.22 eV off, which is worse than the 0.17 eV of predicting none, though the difference between two semiconductors under one metal did beat that. These compounds, the ordered alloys and interface energies are unchecked. So these values are this method's, and aren't known to be a real contact's.", "properties": {}}, "notes": ["arsenic's chemical potential is against its layers as r²SCAN relaxed them, which lie much further apart than in grey arsenic", "every interface is clean and at 0 K; the search lets the outer 3 to 4 Å of each crystal mix, which for a reactive metal can take up most or all of the contact, as that may be only 11 Å thick", "the search is short and can miss the lowest arrangement, and the barriers have no image lowering or band bending", "the k-mesh is shifted to leave out the zone's centre, so states at a band's very edge aren't sampled; a negative barrier means that the Fermi level lies in the band, and its size is rough", "VASP supplied the band edges' small steps from the k-mesh to the true extrema, and the spin–orbit shift"], "caution": "Some of these results are doubtful; see the notes after them.", "electron_barrier_eV": 1.72, "hole_barrier_eV": 0.04, "hse06_band_gap_eV": 1.76, "interface_energy_J_per_m2": -4.05, "interface_energy_with_no_reservoir_J_per_m2": -2.74, "values_are": "means over the cells", "cells_without_a_result": 0, "barrier_standard_error_eV": 0.14, "barrier_standard_error_is": "from the 0.14 eV by which such a contact's cells usually scatter", "chemical_potentials_against_the_elements_eV": {"B": -0.1, "As": -0.1, "Rh": -1.43, "O": -0.71}, "cells": [{"contact_face": "(100)", "contact_strains_percent": [1.2, -1.9], "area_angstrom2": 68.7, "formula": "As55B60O61Rh23", "electron_barrier_eV": 1.72, "hole_barrier_eV": 0.04, "interface_energy_J_per_m2": -4.05, "rough_electron_barriers_at_the_semiconductors_upper_and_lower_faces_from_the_field_in_its_middle_eV": [1.6, 1.84], "k_mesh": [4, 4, 1], "largest_force_eV_per_angstrom": 0.238, "relaxation_settled": true, "thickest_mixed_layer_angstrom": 2.4, "contact_atoms": 84, "contact_atoms_over_3.6_angstrom_from_the_semiconductors": 30, "structure_from_the_learned_potential": {"lattice_angstrom": [[3.384, 6.769, 0.0], [-6.769, 6.769, 0.0], [0.234, -0.949, 36.699]], "species": ["O", "O", "O", "O", "O", "O", "O", "O", "O", "O", "Rh", "Rh", "Rh", "Rh", "As", "B", "B", "O", "O", "B", "O", "O", "O", "O", "O", "O", "O", "B", "B", "B", "O", "As", "As", "As", "As", "As", "As", "B", "B", "B", "B", "B", "B", "As", "As", "As", "As", "As", "As", "B", "B", "B", "B", "B", "B", "As", "As", "As", "As", "As", "As", "B", "B", "B", "B", "B", "B", "As", "As", "As", "As", "As", "As", "B", "B", "B", "B", "B", "B", "As", "As", "As", "As", "As", "As", "B", "B", "B", "B", "B", "B", "As", "As", "As", "As", "As", "As", "B", "B", "B", "B", "B", "B", "As", "As", "As", "As", "As", "As", "B", "B", "B", "B", "B", "B", "As", "As", "As", "As", "As", "As", "B", "B", "B", "B", "B", "B", "As", "As", "As", "As", "As", "As", "O", "B", "O", "B", "B", "B", "O", "O", "O", "O", "O", "B", "O", "O", "O", "O", "B", "Rh", "Rh", "Rh", "Rh", "O", "O", "O", "O", "O", "O", "O", "O", "O", "O", "Rh", "Rh", "Rh", "Rh", "Rh", "O", "O", "O", "O", "O", "O", "O", "O", "O", "O", "Rh", "Rh", "Rh", "Rh", "Rh", "O", "O", "O", "O", "O", "O", "O", "O", "O", "O", "Rh", "Rh", "Rh", "Rh", "Rh"], "cartesian_positions_angstrom": [[-5.863, 7.138, -14.938], [1.577, 5.794, -14.858], [-1.113, 4.281, -14.825], [-0.379, 9.754, -14.832], [-3.133, 8.324, -14.652], [-3.472, 5.698, -14.094], [-1.384, 1.664, -13.887], [1.132, 3.169, -13.86], [-0.695, 7.272, -13.87], [-2.891, 11.378, -13.866], [-1.712, 5.388, -13.424], [-0.903, 10.911, -13.402], [0.494, 1.363, -13.34], [1.134, 6.778, -13.26], [-3.43, 8.267, -12.912], [-3.644, 11.85, -12.8], [1.029, 3.902, -12.559], [-1.848, 9.16, -12.612], [0.173, 5.056, -12.554], [-1.12, 7.895, -12.532], [3.012, 6.429, -12.51], [-2.229, 6.987, -12.154], [-4.41, 10.971, -12.083], [0.075, 7.968, -11.768], [-4.477, 5.23, -11.697], [0.552, 2.683, -11.634], [-1.664, 2.609, -10.86], [0.387, 8.93, -10.729], [-0.382, 2.334, -10.725], [-3.954, 4.578, -10.686], [-0.491, 10.013, -10.522], [-3.38, 8.078, -9.084], [-3.394, 12.252, -9.052], [0.027, 5.435, -9.019], [0.012, 1.256, -8.919], [-3.417, 5.595, -8.916], [0.04, 7.902, -8.848], [-1.713, 8.348, -7.807], [-1.676, 5.166, -7.808], [-5.032, 8.381, -7.804], [1.704, 5.185, -7.769], [-5.12, 5.21, -7.776], [1.716, 8.338, -7.738], [-1.698, 10.158, -6.716], [-5.061, 10.164, -6.701], [-1.695, 3.385, -6.695], [-1.703, 6.763, -6.49], [-5.084, 6.79, -6.477], [1.709, 6.749, -6.45], [-6.76, 6.77, -5.301], [0.003, 3.388, -5.46], [-0.007, 6.765, -5.324], [-3.391, 3.387, -5.463], [-3.388, 6.775, -5.324], [-3.377, 10.152, -5.458], [0.0, 1.719, -4.186], [-0.001, 5.057, -4.189], [-0.003, 8.483, -4.195], [-3.387, 5.06, -4.194], [-3.382, 8.484, -4.189], [-3.378, 11.823, -4.185], [-5.077, 5.077, -2.992], [-5.077, 8.461, -2.992], [1.692, 5.077, -2.992], [-1.692, 1.692, -2.992], [-1.692, 5.077, -2.992], [-1.692, 8.461, -2.992], [-5.077, 6.769, -1.795], [-5.077, 10.154, -1.795], [1.692, 6.769, -1.795], [-1.692, 3.384, -1.795], [-1.692, 6.769, -1.795], [-1.692, 10.154, -1.795], [-3.384, 3.384, -0.598], [-3.384, 6.769, -0.598], [-3.384, 10.154, -0.598], [-6.769, 6.769, -0.598], [0.0, 3.384, -0.598], [0.0, 6.769, -0.598], [-3.384, 5.077, 0.598], [-3.384, 8.461, 0.598], [-3.384, 11.846, 0.598], [0.0, 1.692, 0.598], [0.0, 5.077, 0.598], [0.0, 8.461, 0.598], [-1.692, 1.692, 1.795], [-1.692, 5.077, 1.795], [-1.692, 8.461, 1.795], [-5.077, 5.077, 1.795], [-5.077, 8.461, 1.795], [1.692, 5.077, 1.795], [-1.692, 3.384, 2.992], [-1.692, 6.769, 2.992], [-1.692, 10.154, 2.992], [-5.077, 6.769, 2.992], [-5.077, 10.154, 2.992], [1.692, 6.769, 2.992], [-6.774, 6.768, 4.177], [-0.003, 3.4, 4.184], [-0.006, 6.778, 4.197], [-3.384, 3.384, 4.192], [-3.376, 6.749, 4.191], [-3.383, 10.142, 4.184], [-0.02, 1.7, 5.356], [-0.014, 5.09, 5.4], [-0.014, 8.475, 5.397], [-3.359, 5.062, 5.412], [-3.368, 8.439, 5.376], [-3.375, 11.84, 5.371], [-5.088, 8.419, 6.504], [1.698, 5.112, 6.553], [-1.686, 11.796, 6.572], [-1.702, 1.765, 6.575], [-1.697, 8.432, 6.624], [-1.678, 5.072, 6.672], [1.657, 3.351, 7.64], [-5.072, 6.726, 7.707], [1.683, 6.871, 7.739], [-1.699, 10.116, 7.819], [-1.676, 6.768, 7.892], [-1.695, 3.387, 7.908], [0.02, 0.063, 8.884], [-3.474, 10.082, 8.892], [-3.456, 6.723, 9.007], [0.108, 3.366, 8.974], [0.098, 6.79, 9.066], [-0.062, 10.139, 9.116], [-3.945, 11.844, 9.806], [-3.778, 8.444, 10.118], [0.427, 1.662, 10.18], [0.402, 5.059, 10.232], [-3.517, 5.091, 10.254], [-0.205, 8.458, 10.355], [-3.142, 11.818, 11.372], [-5.232, 5.362, 11.459], [1.161, 8.825, 11.515], [-2.744, 8.394, 12.008], [-1.306, 1.796, 12.52], [-3.556, 5.997, 12.925], [-2.801, 7.171, 12.738], [-4.917, 6.053, 12.594], [-2.383, 9.477, 12.693], [-0.554, 2.998, 12.905], [2.319, 7.406, 13.113], [0.845, 3.012, 13.099], [1.52, 4.204, 13.075], [-5.26, 8.632, 13.355], [-3.138, 4.836, 13.43], [-0.198, 5.872, 13.488], [0.759, 5.015, 13.91], [-0.79, 9.913, 14.317], [-3.453, 8.511, 14.351], [-1.411, 4.546, 14.384], [-6.246, 7.139, 14.337], [-1.63, 8.342, 15.033], [-2.404, 2.969, 15.056], [-3.691, 12.356, 15.02], [0.403, 4.421, 15.159], [-4.41, 6.975, 15.107], [-1.33, 11.075, 15.757], [-0.032, 1.596, 15.692], [-1.992, 5.711, 15.766], [-4.019, 9.716, 15.732], [0.677, 7.092, 15.812], [-1.81, 1.809, 16.552], [-3.783, 5.864, 16.591], [0.97, 3.115, 16.567], [-1.058, 7.239, 16.584], [-3.131, 11.313, 16.486], [-0.831, 3.357, 17.348], [-2.891, 7.44, 17.375], [1.876, 4.686, 17.354], [-0.181, 8.79, 17.386], [-5.593, 6.072, 17.342], [2.192, 7.428, 18.031], [-3.2, 4.691, 18.058], [-5.25, 8.771, 18.046], [-0.515, 6.071, 18.053], [-2.541, 10.128, 18.032], [-6.161, 7.217, 18.825], [-1.404, 4.489, 18.837], [-3.464, 8.59, 18.855], [1.282, 5.854, 18.816], [-0.752, 9.921, 18.852], [-2.317, 2.917, 19.623], [-4.355, 7.009, 19.597], [0.397, 4.27, 19.583], [-1.67, 8.353, 19.623], [-3.687, 12.405, 19.56], [0.071, 1.567, 20.348], [-1.963, 5.633, 20.356], [-4.034, 9.736, 20.365], [0.727, 6.979, 20.334], [-1.34, 11.064, 20.31], [-1.722, 1.76, 21.13], [-3.802, 5.845, 21.055], [0.924, 3.192, 21.126], [-1.061, 7.25, 21.103], [-3.148, 11.358, 21.092]]}, "structure_relaxed_in_r2scan": {"lattice_angstrom": [[3.384, 6.769, 0.0], [-6.769, 6.769, 0.0], [0.462, -0.959, 36.461]], "species": ["O", "O", "O", "O", "O", "O", "O", "O", "O", "O", "Rh", "Rh", "Rh", "Rh", "As", "B", "B", "O", "O", "B", "O", "O", "O", "O", "O", "O", "O", "B", "B", "B", "O", "As", "As", "As", "As", "As", "As", "B", "B", "B", "B", "B", "B", "As", "As", "As", "As", "As", "As", "B", "B", "B", "B", "B", "B", "As", "As", "As", "As", "As", "As", "B", "B", "B", "B", "B", "B", "As", "As", "As", "As", "As", "As", "B", "B", "B", "B", "B", "B", "As", "As", "As", "As", "As", "As", "B", "B", "B", "B", "B", "B", "As", "As", "As", "As", "As", "As", "B", "B", "B", "B", "B", "B", "As", "As", "As", "As", "As", "As", "B", "B", "B", "B", "B", "B", "As", "As", "As", "As", "As", "As", "B", "B", "B", "B", "B", "B", "As", "As", "As", "As", "As", "As", "O", "B", "O", "B", "B", "B", "O", "O", "O", "O", "O", "B", "O", "O", "O", "O", "B", "Rh", "Rh", "Rh", "Rh", "O", "O", "O", "O", "O", "O", "O", "O", "O", "O", "Rh", "Rh", "Rh", "Rh", "Rh", "O", "O", "O", "O", "O", "O", "O", "O", "O", "O", "Rh", "Rh", "Rh", "Rh", "Rh", "O", "O", "O", "O", "O", "O", "O", "O", "O", "O", "Rh", "Rh", "Rh", "Rh", "Rh"], "cartesian_positions_angstrom": [[-5.854, 7.091, -14.883], [1.603, 5.744, -14.819], [-1.104, 4.246, -14.787], [-0.37, 9.717, -14.803], [-3.139, 8.32, -14.632], [-3.465, 5.673, -14.156], [-1.386, 1.664, -13.922], [1.137, 3.17, -13.862], [-0.716, 7.234, -13.878], [-2.87, 11.37, -13.873], [-1.731, 5.372, -13.404], [-0.901, 10.916, -13.42], [0.482, 1.376, -13.342], [1.118, 6.778, -13.272], [-3.426, 8.314, -12.879], [-3.624, 11.854, -12.799], [1.018, 3.908, -12.553], [-1.836, 9.168, -12.622], [0.167, 5.072, -12.548], [-1.133, 7.892, -12.53], [3.008, 6.433, -12.53], [-2.256, 7.002, -12.149], [-4.407, 10.966, -12.106], [0.071, 7.952, -11.795], [-4.558, 5.219, -11.7], [0.544, 2.714, -11.65], [-1.67, 2.605, -10.897], [0.378, 8.92, -10.737], [-0.39, 2.35, -10.736], [-3.993, 4.565, -10.706], [-0.511, 10.001, -10.571], [-3.384, 8.118, -9.088], [-3.394, 12.248, -9.013], [0.009, 5.442, -8.98], [0.007, 1.291, -8.916], [-3.435, 5.595, -8.935], [0.041, 7.945, -8.86], [-1.716, 8.362, -7.808], [-1.704, 5.163, -7.802], [-5.027, 8.387, -7.8], [1.692, 5.169, -7.771], [-5.118, 5.207, -7.763], [1.711, 8.355, -7.723], [-1.698, 10.159, -6.704], [-5.064, 10.158, -6.69], [-1.698, 3.392, -6.684], [-1.707, 6.773, -6.501], [-5.085, 6.799, -6.48], [1.709, 6.757, -6.457], [-6.76, 6.766, -5.303], [0.0, 3.389, -5.446], [-0.012, 6.763, -5.327], [-3.393, 3.389, -5.448], [-3.391, 6.774, -5.321], [-3.379, 10.154, -5.443], [-0.0, 1.715, -4.191], [0.001, 5.059, -4.195], [-0.003, 8.481, -4.2], [-3.387, 5.06, -4.198], [-3.382, 8.482, -4.194], [-3.379, 11.824, -4.189], [-5.077, 5.077, -2.992], [-5.077, 8.461, -2.992], [1.692, 5.077, -2.992], [-1.692, 1.692, -2.992], [-1.692, 5.077, -2.992], [-1.692, 8.461, -2.992], [-5.077, 6.769, -1.795], [-5.077, 10.154, -1.795], [1.692, 6.769, -1.795], [-1.692, 3.384, -1.795], [-1.692, 6.769, -1.795], [-1.692, 10.154, -1.795], [-3.384, 3.384, -0.598], [-3.384, 6.769, -0.598], [-3.384, 10.154, -0.598], [-6.769, 6.769, -0.598], [0.0, 3.384, -0.598], [0.0, 6.769, -0.598], [-3.384, 5.077, 0.598], [-3.384, 8.461, 0.598], [-3.384, 11.846, 0.598], [0.0, 1.692, 0.598], [0.0, 5.077, 0.598], [0.0, 8.461, 0.598], [-1.692, 1.692, 1.795], [-1.692, 5.077, 1.795], [-1.692, 8.461, 1.795], [-5.077, 5.077, 1.795], [-5.077, 8.461, 1.795], [1.692, 5.077, 1.795], [-1.692, 3.384, 2.992], [-1.692, 6.769, 2.992], [-1.692, 10.154, 2.992], [-5.077, 6.769, 2.992], [-5.077, 10.154, 2.992], [1.692, 6.769, 2.992], [-6.774, 6.769, 4.181], [-0.004, 3.398, 4.183], [-0.006, 6.773, 4.197], [-3.381, 3.383, 4.191], [-3.376, 6.756, 4.193], [-3.384, 10.15, 4.186], [-0.022, 1.703, 5.356], [-0.019, 5.085, 5.4], [-0.016, 8.474, 5.391], [-3.366, 5.063, 5.404], [-3.377, 8.447, 5.376], [-3.381, 11.844, 5.376], [-5.095, 8.426, 6.506], [1.686, 5.122, 6.554], [-1.682, 11.801, 6.567], [-1.707, 1.756, 6.573], [-1.695, 8.444, 6.61], [-1.685, 5.067, 6.666], [1.662, 3.364, 7.636], [-5.08, 6.731, 7.7], [1.674, 6.869, 7.744], [-1.706, 10.125, 7.811], [-1.685, 6.778, 7.866], [-1.702, 3.371, 7.901], [0.014, 0.058, 8.875], [-3.47, 10.103, 8.872], [-3.451, 6.756, 8.965], [0.101, 3.369, 8.969], [0.07, 6.771, 9.08], [-0.078, 10.123, 9.127], [-3.902, 11.847, 9.828], [-3.723, 8.464, 10.098], [0.416, 1.665, 10.146], [0.381, 5.052, 10.222], [-3.453, 5.114, 10.215], [-0.24, 8.433, 10.428], [-3.062, 11.863, 11.382], [-5.148, 5.396, 11.424], [1.033, 8.887, 11.701], [-2.286, 8.364, 11.808], [-1.214, 1.8, 12.471], [-3.323, 5.974, 12.711], [-2.562, 7.158, 12.599], [-4.739, 6.068, 12.548], [-2.121, 9.466, 12.618], [-0.403, 2.988, 12.834], [2.477, 7.39, 12.995], [1.012, 2.988, 12.967], [1.693, 4.168, 12.973], [-5.066, 8.615, 13.169], [-2.915, 4.805, 13.227], [0.002, 5.869, 13.317], [0.97, 5.034, 13.782], [-0.559, 9.898, 14.099], [-3.244, 8.497, 14.139], [-1.196, 4.543, 14.201], [-6.038, 7.135, 14.154], [-1.435, 8.376, 14.897], [-2.246, 3.071, 14.997], [-3.55, 12.425, 14.913], [0.596, 4.506, 15.05], [-4.252, 7.1, 15.059], [-1.196, 11.223, 15.337], [0.143, 1.667, 15.43], [-1.817, 5.777, 15.496], [-3.845, 9.791, 15.427], [0.867, 7.138, 15.547], [-1.6, 1.806, 16.355], [-3.575, 5.857, 16.373], [1.186, 3.121, 16.362], [-0.842, 7.233, 16.382], [-2.914, 11.292, 16.285], [-0.578, 3.294, 17.198], [-2.634, 7.35, 17.237], [2.126, 4.614, 17.215], [0.06, 8.712, 17.249], [-5.348, 5.972, 17.206], [2.445, 7.359, 17.74], [-2.964, 4.623, 17.748], [-4.994, 8.689, 17.752], [-0.27, 6.003, 17.771], [-2.294, 10.057, 17.733], [-5.943, 7.214, 18.6], [-1.198, 4.49, 18.609], [-3.244, 8.578, 18.623], [1.495, 5.852, 18.591], [-0.539, 9.922, 18.626], [-2.128, 2.963, 19.438], [-4.175, 7.068, 19.445], [0.577, 4.328, 19.41], [-1.479, 8.41, 19.458], [-3.502, 12.458, 19.387], [0.265, 1.617, 20.068], [-1.778, 5.683, 20.071], [-3.838, 9.772, 20.088], [0.928, 7.022, 20.055], [-1.15, 11.119, 20.023], [-1.505, 1.755, 20.884], [-3.591, 5.855, 20.834], [1.146, 3.185, 20.892], [-0.844, 7.23, 20.875], [-2.924, 11.34, 20.852]]}}], "notes_on_the_results": {"notes": ["at hole barriers under 0.23 eV the Fermi level is inside r²SCAN's own valence band, whose holes may hold the barrier up", "in its cell the two crystals have mixed, so the interface isn't abrupt: the barrier there is that of the mixed layer found, and not of the contact's own crystal and face, and the interface energy includes the heat of that reaction, as far as this thin cell and short search let it go", "the search could add or remove atoms at the chemical potentials given, as if from a reservoir, and the interface energy includes what that gained; had the two crystals been their only source, with pure elements left over, the same cells would give −2.74 J/m², or less if those elements reacted in turn"]}, "run_times": ["structure search with the learned potential PET-MAD, 2 runs (144 to 199 atoms): 611 to 1,245 s each on 16 vCPUs (AMD EPYC, Intel Xeon).", "r²SCAN relaxation in our DFT code (199 atoms): 898 s on 16 vCPUs (AMD EPYC).", "r²SCAN single point in our DFT code (199 atoms): 1,437 s on 16 vCPUs (AMD EPYC)."]}